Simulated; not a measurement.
{"material": "amorphous Ga₆₈In₂₅Zn₇ oxide", "nominal_atomic_percent": {"Ga": 27.59, "In": 10.14, "O": 59.43, "Zn": 2.84}, "how_its_cells_were_made": "The learned potential PET-MAD-S 1.6 cooled 6 melts of about 101 atoms (starting temperature 3000 to 3500 K) at 66 to 76 K/ps, with its pressure corrected to DFT's, to 45% of their starting temperature, and then to 300 K in a few ps. VASP, in r²SCAN+rVV10 without spin, then relaxed each glass's atoms and volume at 0 K. Springs kept the hot anions from pairing. So fast a quench leaves more disorder than a real glass has, and the composition may really crystallise or unmix.", "cell": "Number 3 of 6. One cell's values scatter about the glass's.", "atoms_in_the_cell": {"Ga": 28, "In": 10, "O": 60, "Zn": 3}, "structure": {"method": "A learned potential's quench, last relaxed in r²SCAN+rVV10 by our DFT code.", "cubic_cell_side_angstrom": 10.907, "positions_angstrom": {"Ga": [[10.27, 3.1, 2.79], [7.64, 0.93, 8.81], [2.35, 4.95, 9.62], [7.65, 2.6, 0.6], [10.38, 10.26, 6.7], [6.8, 4.12, 8.7], [0.73, 3.7, 7.25], [1.39, 8.55, 5.57], [1.8, 1.35, 1.57], [7.51, 7.32, 4.61], [8.78, 8.78, 1.87], [4.92, 1.01, 4.53], [8.21, 1.59, 5.45], [4.98, 1.39, 1.55], [6.86, 7.3, 8.15], [9.35, 9.19, 9.49], [2.38, 5.66, 6.17], [2.86, 0.41, 6.26], [7.22, 6.17, 10.74], [3.17, 10.23, 0.01], [4.73, 4.14, 0.37], [5.61, 5.94, 2.72], [10.59, 0.09, 3.74], [2.19, 9.16, 2.97], [8.97, 4.68, 5.53], [5.7, 9.2, 2.93], [7.83, 0.71, 2.85], [2.03, 7.99, 8.78]], "In": [[9.97, 6.89, 7.3], [5.72, 4.31, 5.87], [4.47, 7.92, 5.76], [10.42, 6.37, 10.61], [3.61, 7.21, 0.92], [1.12, 0.67, 8.91], [6.31, 9.7, 10.57], [4.43, 1.86, 8.91], [0.84, 5.98, 3.12], [2.67, 3.03, 3.97]], "O": [[6.7, 5.56, 7.54], [4.92, 10.91, 2.86], [9.38, 3.1, 1.03], [0.1, 2.48, 8.42], [10.3, 10.46, 8.52], [2.25, 10.41, 1.61], [9.21, 10.41, 2.64], [4.45, 9.01, 0.31], [1.27, 6.64, 5.02], [1.88, 5.06, 7.87], [4.8, 2.93, 4.55], [5.86, 0.23, 8.9], [7.09, 5.83, 1.61], [4.19, 5.31, 1.66], [10.51, 8.52, 6.17], [7.78, 3.35, 5.93], [4.8, 7.61, 2.67], [6.25, 8.66, 4.65], [2.54, 7.72, 7.03], [3.34, 2.26, 2.04], [6.98, 9.19, 1.62], [9.51, 8.36, 0.23], [7.01, 0.94, 1.23], [5.96, 4.92, 10.15], [0.77, 4.71, 10.45], [4.16, 5.81, 5.71], [6.5, 5.68, 4.28], [0.48, 1.5, 2.86], [5.58, 3.11, 7.73], [3.06, 8.9, 4.6], [8.5, 6.46, 5.84], [2.86, 6.74, 9.94], [1.4, 10.3, 6.62], [8.65, 5.6, 9.79], [10.21, 4.83, 6.9], [1.95, 7.55, 2.09], [7.84, 0.56, 7.04], [1.16, 3.96, 2.79], [3.54, 3.59, 10.02], [6.86, 0.73, 4.44], [2.76, 1.42, 7.83], [5.9, 3.05, 1.23], [5.72, 8.44, 7.31], [2.88, 1.06, 4.57], [8.68, 7.6, 3.26], [4.2, 0.85, 10.82], [8.86, 2.08, 3.58], [0.22, 7.55, 8.98], [7.66, 2.63, 9.6], [8.15, 10.53, 10.0], [4.67, 10.9, 6.09], [1.78, 3.86, 5.69], [9.9, 0.57, 5.41], [9.7, 4.63, 3.85], [6.51, 7.67, 9.96], [1.04, 1.48, 10.84], [10.34, 6.15, 1.69], [0.66, 9.47, 3.91], [2.18, 9.73, 9.47], [8.52, 8.17, 8.16]], "Zn": [[6.22, 10.29, 7.01], [10.76, 3.03, 10.42], [8.73, 5.71, 2.57]]}}, "density": {"method": "The volume that VASP's r²SCAN+rVV10 gave after the learned potential's quench.", "known_error": "It was 4% from the measured density (root mean square) in 45 oxide glasses and dense films.", "g_per_cm3": 5.45}, "thermal_conductivity": {"method": "Calculated by the harmonic theory of Allen and Feldman, in r²SCAN+rVV10 without spin, by our plane-wave PAW DFT code. That relaxed the cell's atoms again at its volume, to 0.003 eV/Å, and found its force constants by perturbation theory, at 500 eV and Γ. They were interpolated to 4×4×4 wavevectors, with the long-ranged forces of the Born charges. A mode's diffusivity sums its couplings to the others by the heat flux, and we gave that sum's delta function a Gaussian's standard deviation of 1 meV, which is four spacings of the lower half of the modes. The modes have Bose–Einstein statistics, and the structure is frozen at every temperature. Anharmonicity, the long free paths of sound waves, any electrons' heat and a film's interfaces are left out.", "known_error": "It usually reads low, and it failed its check on films. For about 55 bulk oxide glasses at room temperature, it gave a median 0.8 of the measured value, and 0.65 to 1.1 for eight in ten. About a quarter of those were measured as diffusivities, which we multiplied by our own heat capacities. For 19 oxide and nitride films the median was 0.8 too, but that range was 0.5 to 1.6, and it predicted the changes between one laboratory's films no better than assuming none. In–Zn and In–Ga–Zn oxides read 0.45 to 0.75, and no oxide of Hf or Zr could be checked. Other temperatures are nearly unchecked, and the cold values can be much lower still, as Si₃N₄'s was at 100 K.", "at_300_k_w_per_m_k": 0.725, "along_x_y_and_z_at_300_k_w_per_m_k": [0.689, 0.72, 0.767], "by_temperature_w_per_m_k": {"100 K": 0.42, "150 K": 0.546, "200 K": 0.628, "250 K": 0.685, "300 K": 0.725, "400 K": 0.775, "500 K": 0.803, "600 K": 0.819}}, "dielectric_response": {"method": "Perturbation theory in r²SCAN+rVV10 by our DFT code, on a shifted 2×2×2 mesh, with the ions' part from the harmonic modes at Γ. One soft mode can dominate that part in a cell.", "known_error": "These weren't themselves checked against measurements. In 356 oxide cells both constants were a median 2% above those of a method in VASP, whose static constant erred by about 25% against measured oxides. That one was 1.6 to 1.8 times too high for five of nine films with much La or Zr, and only 0.4 to 0.6 of the four highest measured constants, those of Nb₂O₅, SrTa₂O₆, LaLuO₃ and a bismuth borate.", "electronic_dielectric_constant": 3.73, "static_dielectric_constant": 11.1, "mean_born_charges_e": {"Ga": 2.87, "In": 3.23, "O": -1.98, "Zn": 2.1}}, "run_times": ["r²SCAN+rVV10 relaxation, perturbation theory with a field and Allen–Feldman sums in our DFT code (101 atoms): 619 s on 16 vCPUs (AMD EPYC)."]}